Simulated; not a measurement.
{"formula": "MgCu5Zn2", "space_group": "P4/mmm", "property": "optical response and colour of a metal", "method": {"name": "r²SCAN", "program": "dft", "known_error": "In our tests on 21 metals, its reflectance near 633 nm missed the measured one by 4 percentage points in the median, but by 19 to 28 in copper, TiN and AuAl₂, and in an earlier test by 38 in VN."}, "notes": ["The spectrum is that of independent particles, without local fields or spin–orbit coupling. The free electrons' damping isn't calculated, but taken as 0.1 eV. The transitions between bands are smeared by 0.1 eV, and their lifetimes, which would smooth peaks and dips, are left out.", "A reflectance is a flat surface's at normal incidence, and the colour is that of its mirror reflection in daylight. They and ε are means over polarisations. The film is free-standing and has that mean ε, and the sunlight is AM1.5G. The sphere is far smaller than the wavelength, and a value for a range is a mean over photon energy. The dip is the lowest clear local minimum from 390 to 750 nm, and its place is only rough.", "r²SCAN puts the filled d bands of Cu too high, so any transitions from them begin too low, in a true metal by some tenths of an eV.", "The lowest plasmon is taken as the first energy at which ε₁ rises through zero with an ε₂ under 2, or under 5 if that zero is sharp. The strongest peak of energy loss can lie far higher. Over 8 eV ε₁ often grazes zero, so the plasmon can be many eV wide, and another zero could have counted. Its energy hasn't been tested against measurement."], "structure": {"cell": {"a": 4.06, "c": 6.181}, "sites": [["Mg", "1a", 0, 0, 0], ["Cu", "1d", 0.5, 0.5, 0.5], ["Cu", "4i", 0, 0.5, 0.2658], ["Zn", "1b", 0, 0, 0.5], ["Zn", "1c", 0.5, 0.5, 0]], "relaxed_in": "r²SCAN", "starting_structure": "a calculated one from the Open Quantum Materials Database"}, "values": {"unscreened_plasma_energy_of_free_electrons_eV": 8.69, "polarisation_of_plasmon_and_onset": "none, as they are those of the mean ε", "lowest_plasmon_eV": 12.9, "interband_onset_eV": null, "reflectance_percent": {"450 nm": 40, "550 nm": 78, "633 nm": 92, "650 nm": 93}, "permittivity_at_633_nm": {"ε1": -14, "ε2": 2.3}, "dip_in_reflectance": {"wavelength_nm": 470, "reflectance_percent": 37}, "interband_ε2": {"0.5 eV": 36, "0.75 eV": 11, "1 eV": 4.7, "1.25 eV": 2.6, "1.5 eV": 1.7, "2 eV": 1.4, "3 eV": 9.6, "5 eV": 5.5}, "plasmonic_quality_−ε1/ε2_at_633_nm": 6.2, "colour_CIELAB": {"L*": 90, "a*": 4, "b*": 34, "C*": 34}, "sunlight_absorbed_by_an_opaque_piece_percent": 17, "daylight_through_a_10_nm_film_percent": 60, "width_of_hyperbolic_range_eV": 0.0, "absorption_of_a_small_sphere_in_water_um2_per_um3": {"400 to 700 nm": 29, "700 to 1350 nm": 0.63}, "mean_interband_ε2_from_800_to_2500_nm": 8.2}, "ground_state": {"method": "r²SCAN", "program": "dft", "energy_above_hull_meV_per_atom": 55, "magnetic_order": "none"}, "notes_on_the_results": {"notes": ["With the transitions between bands, the lowest plasmon lies at 12.90 eV, where the mean ε₁ rises through zero and ε₂, with the free electrons' part, is 1.2.", "Up to 8 eV, the mean ε₂ of the transitions between bands has a local peak of 10 at 3.4 eV. It is already over 1 at 0.3 eV, the lowest energy that is looked at, so no onset is given. A clear window, in which it stays under 1 just above the plasmon, is looked for only where the plasmon lies under 5 eV.", "At 633 nm, depending on the polarisation, it reflects 93% across c and 90% along c, a contrast of 3 points.", "Between 0.5 and 5 eV, a small sphere of it in water absorbs with its most prominent peak at 2.41 eV, where its cross-section for each volume is 69 μm² per μm³ and ε is −4.4 + 3.4i for the polarisation that absorbs most. By 5 eV that cross-section has risen further, to 97. The sphere's plasmon needs ε₁ near −3.5 and a small ε₂.", "From 2.57 eV to 2.77 eV, ε₁ is negative for one polarisation and positive for another. But to count as hyperbolic it has to be larger in size than ε₂ in both, and no such range is 0.05 eV wide. Within that stretch it comes nearest at 2.64 eV, where ε is −0.90 + 5.8i across c and 0.74 + 8.3i along c."]}, "run_times": {"this_property": ["r²SCAN single point with independent-particle optics (8 atoms, 576 k-points, 100 bands, k·p interpolation between the k-points): 69 s on 4 vCPUs (AMD EPYC)."]}}